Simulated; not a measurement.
{"formula": "Li2CoGaF8", "space_group": "Cmmm", "property": "magnetocrystalline anisotropy and orbital moments", "method": {"name": "r²SCAN with spin–orbit coupling, by second variation with a local stand-in for r²SCAN's exchange–correlation kernel in the spins' response", "program": "dft", "known_error": "Our tests hardly cover such a crystal, and so don't give its error."}, "notes": ["In the calculated order, spins are opposed in half of the Co–Co pairs at 4.56 Å and in all at 6.03 Å. The real crystal's pattern can be another.", "Orbital moments are means over a site's atoms, within atomic spheres, in second variation, and positive where parallel to the atom's spin.", "None of the insulators with first-row d³ or high-spin d⁵ ions that we set against measurement had a measured anisotropy over 0.3 meV per magnetic atom. Where the calculated one was larger, PBE and r²SCAN have differed by as much as a factor of two or three.", "The finest k-mesh has 360 points, with 141 empty bands and a smearing of 0.05 eV.", "The anisotropy is for 0 K, and includes the dipolar energy. We haven't tested the orbital moments against measurements.", "An element's sites are numbered as they come in the structure.", "The remaining notes are on the crystal's structure and ground state.", "In our tests on five chlorides and bromides, the gap in r²SCAN with a U was up to 1.5 eV too narrow. We have tested no fluoride, whose gap may be several eV too narrow.", "r²SCAN+U can choose the wrong magnetic order, or give one to a crystal that really has none."], "caution": "Some of these results are doubtful; see the notes after them.", "structure": {"cell": {"a": 6.301, "b": 6.601, "c": 6.027}, "sites": [["Li", "4k", 0, 0, 0.2582], ["Co", "2b", 0.5, 0, 0], ["Ga", "2c", 0.5, 0, 0.5], ["F", "4g", 0.2108, 0, 0], ["F", "4h", 0.2086, 0, 0.5], ["F", "8n", 0, 0.3096, 0.2552]], "relaxed_in": "r²SCAN+U (U = 2.3 eV on Co)", "starting_structure": "a calculated one from the Alexandria database"}, "values": {"anisotropy_constant_MJ_per_m3": 1.49, "anisotropy_energy_meV_per_magnetic_atom": 1.2, "easy_axis": "c", "hard_axis": "b", "direction_is_clear_of_the_known_error": null, "orbital_moments_μB": {"spins along c": {"Co": 0.059}, "spins along a": {"Co": 0.095}}}, "ground_state": {"method": "r²SCAN+U", "program": "dft", "energy_above_hull_meV_per_atom": 1, "magnetic_order": "antiferromagnetic"}, "notes_on_the_results": {"notes": ["These values may be far off, even in sign, since it is an insulator whose Co has 4 of one spin's d orbitals, and 2 of the other's, over 80% full.", "Spin–orbit coupling is added to the collinear state by second variation. In r²SCAN the spin moments within atomic spheres are Co ±1.72, F3 ±0.04 μB. This calculation leaves out the U, so its moments and gap differ from the ground state's. Without spin–orbit coupling, and on a rough k-mesh, the gap is about 1.1 eV.", "The easiest direction comes out as c. Spins along a cost 1.16 meV per magnetic atom more, and along b, the hardest, 3.71. The barrier between the first two is K = 1.49 MJ/m³. The order has less symmetry than the crystal, and this is for the domain whose spins are reversed by the shortest step along [1 −1 0] and kept by that along [110].", "In meV per magnetic atom, the energy along a less that along c is made of +1.16 from spin–orbit coupling in second variation and +0.00 from the dipolar fields of every atom's moment, an anion's too (without a sample's shape). Half the change in each element's spin–orbit energy is Li +0.00, Co +1.15, Ga +0.00, F −0.11. That splits what two elements cause together equally between them, and would add up to the first part if second order were exact.", "The DFT code's own check of how the spins respond is poor here, so second variation may be far off a self-consistent result."]}, "run_times": {"this_property": ["r²SCAN single point with force-theorem magnetic anisotropy, 2 runs (24 atoms, 45 k-points, spin-polarised): 45 s and 1.9 min (360-point k-mesh for the non-self-consistent bands) on 16 vCPUs (Intel Xeon).", "pymatgen, Ewald sums of magnetic dipoles: 1 s on 4 vCPUs (AMD EPYC).", "Together these used 42 vCPU-minutes."]}}